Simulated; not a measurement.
{"formula": "CoAl3", "space_group": "P4_2/mnm", "property": "plasma frequency and Fermi velocity", "method": {"name": "r²SCAN", "program": "The DFT code and BoltzTraP2 26.3.1", "known_error": "In our tests on 28 metals, its plasma frequencies missed the measured ones by 13% in the median and were mostly too high, most of all in the magnets Fe and FeSn, at 1.7 and 2.6 times the measured."}, "notes": ["BoltzTraP2 interpolated the bands from 100 irreducible k-points. The sums over the Fermi surface are at 300 K, without spin–orbit coupling. The plasma frequency is Drude's, unscreened. All electrons are taken to have one mean free path λ, which isn't calculated. Correlations that make electrons heavier are left out.", "The remaining notes are on the crystal's structure and ground state.", "r²SCAN puts the magnetic metals Cr, Fe and Co too low in energy beside many of their compounds, so one that has been made can seem unstable, most of all where that element is among its competing phases."], "caution": "The crystal's structure or ground state is in some doubt; see the notes after the results.", "values": {"plasma_frequency_eV": 2.49, "rms_fermi_velocity_1e5_m_per_s": 4.25, "resistivity_times_mean_free_path_1e-16_ohm_m2": 35.3, "lowest_plasma_frequency_eV": 2.31, "highest_plasma_frequency_eV": 2.57, "resistivity_times_mean_free_path_along_best_axis_1e-16_ohm_m2": 33.4, "resistivity_times_mean_free_path_along_worst_axis_1e-16_ohm_m2": 39.6}, "structure": {"cell": {"a": 6.215, "c": 6.196}, "sites": [["Co", "4f", 0.1496, 0.1496, 0], ["Al", "4c", 0, 0.5, 0], ["Al", "8j", 0.3455, 0.3455, 0.2551]], "relaxed_in": "r²SCAN", "starting_structure": "a calculated one from the Alexandria database"}, "ground_state": {"method": "r²SCAN", "program": "dft", "energy_above_hull_meV_per_atom": 34, "magnetic_order": "none"}, "notes_on_the_results": {"notes": ["The plasma frequency is 2.57 eV in the ab plane and 2.31 along c, with a root mean square of 2.49. On their own k-mesh, these sums have 0.20 states per eV and atom at the Fermi level.", "The resistivity times λ is 33.4 × 10⁻¹⁶ Ω m² in the ab plane and 39.6 along c, with a harmonic mean of 35.3.", "The remaining notes are on the crystal's structure and ground state.", "The crystal lies 34 meV per atom above another structure of this formula, one built by analogy with a form of IrAl₃, in space group P6_3/mmc."]}, "run_times": {"this_property": ["r²SCAN single point with band energies, 3 runs (16 atoms, 200 k-points): from 7 s (bands at 45 k-points) to 13 s (bands at 320 k-points) on 16 vCPUs (AMD EPYC), summing to 28 s.", "BoltzTraP2, band interpolation and Boltzmann transport, 2 runs (16 atoms, 6 bands): 4 s (45 irreducible k-points) and 5 s (100 irreducible k-points) on 4 vCPUs (AMD EPYC).", "Together these used 8.1 vCPU-minutes."]}}